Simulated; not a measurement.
{"formula": "RbTl2CeI8", "space_group": "P-1", "property": "magnetic ground state among collinear orders", "method": {"name": "r²SCAN+rVV10", "program": "dft", "known_error": "On compounds of Ce, Yb and the actinides in our tests, it told rightly whether a magnet has a net moment or is an antiferromagnet in 29 of 41, and gave moments to 30 of 43 that have no magnetic order. Its competing phases and elements may have used any of our builds. Put on one zero, their energies agreed within 0.13 meV per atom in nine of ten, but about one magnetic run in fifty ended in another state."}, "notes": ["The moments are spins alone, and a site's is that within a sphere whose radius is about 0.4 of its atom's shortest bond.", "The values with spin–orbit coupling rest on a further run, with no atom moved and the spins started along c. All the others leave it out.", "The polarisation is averaged over about 0.1 eV.", "r²SCAN leaves the 4f electron of trivalent Ce at the Fermi level, which can make an insulator a metal. A partly filled 4f shell has several states in r²SCAN, and a calculation can end in one that is up to 0.1 eV per atom above the lowest.", "Without a U, r²SCAN+rVV10 can turn an insulating oxide or halide with moments into a metal.", "r²SCAN+rVV10 can give a metal moments that are too large, or that the real one lacks, and can choose the wrong order.", "The moment on Ce is the spin alone, without the orbital moment, which opposes the spin and is usually larger."], "caution": "Some of these results are doubtful; see the notes after them.", "structure": {"cell": {"a": 6.386, "b": 8.18, "c": 10.04, "alpha": 89.67, "beta": 71.83, "gamma": 88.89}, "sites": [["Rb", "1a", 0, 0, 0], ["Tl", "2i", 0.3605, 0.5285, 0.3281], ["Ce", "1f", 0.5, 0, 0.5], ["I", "2i", 0.1717, 0.2721, 0.6286], ["I", "2i", 0.1732, 0.7474, 0.6518], ["I", "2i", 0.2469, 0.4988, 0.0027], ["I", "2i", 0.3939, 0.9726, 0.2238]], "relaxed_in": "r²SCAN+rVV10", "starting_structure": "a calculated one from the Alexandria database"}, "values": {"magnetic_order": "ferromagnetic", "kind_of_order_is_decided_in_this_method": false, "net_moment_μB_per_formula_unit": 0.29, "magnetisation_T": 0.007, "site_moments_μB": {"Ce": 0.39}, "spin_polarisation_at_fermi_level_percent": 89, "with_spin_orbit": {"sizes_of_spin_moments_μB": {"Ce": 0.34}, "net_spin_moment_μB_per_formula_unit": 0.25}, "without_it_on_the_same_k_points": {"sizes_of_spin_moments_μB": {"Ce": 0.36}, "net_spin_moment_μB_per_formula_unit": 0.25}, "list_of_orders": [{"order": "spins opposed in none of the Ce–Ce pairs at 6.44 Å, all at 8.13 Å and all at 10.02 Å", "energy_meV_per_magnetic_atom": -0.1}, {"order": "spins opposed in none of the Ce–Ce pairs at 6.44 Å, all at 8.13 Å and none at 10.02 Å", "energy_meV_per_magnetic_atom": -0.1}, {"order": "spins opposed in all of the Ce–Ce pairs at 6.44 Å, all at 8.13 Å and all at 10.02 Å (0.3 μB on Ce)", "energy_meV_per_magnetic_atom": -0.1}, {"order": "spins opposed in all of the Ce–Ce pairs at 6.44 Å, all at 8.13 Å and none at 10.02 Å (0.3 μB on Ce)", "energy_meV_per_magnetic_atom": -0.1}, {"order": "parallel spins", "energy_meV_per_magnetic_atom": 0}]}, "ground_state": {"method": "r²SCAN+rVV10", "program": "dft", "energy_above_hull_meV_per_atom": 50}, "notes_on_the_results": {"notes": ["By their coarse meshes of k-points, the list's energies can be several meV off.", "The magnetic order is undecided, since the lowest states are too close to rank with confidence. The values are for one of them.", "No state is clearly lower than this one, of those found from 13 collinear starts. The list's distances and energies, per Ce, are from rougher runs with fewer k-points, on the structure relaxed from parallel spins. With the two compared states relaxed and with the full k-points, the best other state lies 0.1 meV per Ce lower. That is so slight that parallel spins are shown by convention. The list leaves out further states, from 0.0 up."]}}